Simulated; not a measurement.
{"formula": "BaBiO2(NO3)", "space_group": "Cm", "property": "Seebeck coefficient against doping and temperature", "of": {"carriers": "electrons"}, "method": {"name": "Boltzmann equation at a constant relaxation time, on HSE06's bands with spin–orbit coupling, as our own script fitted them to its levels and r²SCAN's", "program": "The DFT code and BoltzTraP2 26.3.1", "known_error": "In our only tests with gaps over 1 eV in r²SCAN, on three oxides and TiCoSb, whose gaps reach 2.2 eV, it fell short of all 14 measured coefficients, typically by a third."}, "notes": ["BoltzTraP2 interpolated the bands from 176 k-points that symmetry leaves distinct, and misses further points near the edges by about 1 meV.", "Each mass is that of one parabolic band with as many electrons and the same conductivity or Seebeck coefficient.", "The values without an axis are for grains of all orientations side by side. In so low a symmetry the axes are the conductivity's principal ones, which are found anew at each doping and temperature.", "While one sign of carrier conducts, the coefficient depends on how the relaxation time changes with energy, and not on its length. The second set of values has scattering in proportion to the density of states, which in doped crystals missed measurements by more, nearly always falling short, and sometimes had the wrong sign.", "The highest power factor is sought among the dopings of 10¹⁷ to 10²¹ per cm³ that give the coefficient the carriers' own sign, and leave the Fermi level within 0.5 eV of the gap.", "Doping only moves the Fermi level in the static crystal's bands, which is crude at 10²¹ per cm³. Phonon drag and polarons are left out, and whether the crystal can be so doped or so heated isn't calculated."], "values": {"net_doping_per_cm3": [1e+18, 1e+19, 1e+20, 1e+21], "seebeck_coefficient_microvolt_per_K": {"300 K": [-619, -421, -228, -73], "600 K": [-699, -501, -304, -114], "900 K": [-736, -537, -339, -140]}, "seebeck_coefficient_with_scattering_by_density_of_states_microvolt_per_K": {"300 K": [-563, -365, -172, -4], "600 K": [-644, -445, -248, -55], "900 K": [-690, -492, -294, -96]}, "seebeck_coefficient_by_axis_microvolt_per_K": {"best conducting": {"300 K": [-613, -415, -222, -60], "600 K": [-688, -490, -292, -99], "900 K": [-723, -524, -326, -125]}, "second": {"300 K": [-613, -416, -225, -94], "600 K": [-712, -514, -318, -132], "900 K": [-749, -550, -352, -153]}, "third": {"300 K": [-650, -452, -255, -75], "600 K": [-712, -514, -315, -122], "900 K": [-749, -551, -353, -158]}}, "conductivity_over_relaxation_time_1e18_per_ohm_m_s": {"300 K": [0.011, 0.11, 1.1, 7.4], "600 K": [0.0068, 0.068, 0.66, 4.9], "900 K": [0.0043, 0.043, 0.42, 3.3]}, "conductivity_over_relaxation_time_by_axis_1e18_per_ohm_m_s": {"best conducting": {"300 K": [0.019, 0.19, 1.8, 12], "600 K": [0.011, 0.11, 1.1, 7.4], "900 K": [0.0066, 0.065, 0.64, 4.8]}, "second": {"300 K": [0.0095, 0.094, 0.9, 6.6], "600 K": [0.006, 0.059, 0.58, 4.6], "900 K": [0.004, 0.04, 0.39, 3.3]}, "third": {"300 K": [0.0048, 0.048, 0.49, 3.8], "600 K": [0.0035, 0.035, 0.34, 2.6], "900 K": [0.0023, 0.023, 0.23, 1.9]}}, "fermi_level_above_the_conduction_band_bottom_eV": {"300 K": [-0.13, -0.07, 0.0, 0.1], "600 K": [-0.32, -0.2, -0.08, 0.06], "900 K": [-0.54, -0.36, -0.18, 0.02]}, "conductivity_mass_in_electron_masses": {"300 K": [2.5, 2.5, 2.6, 3.8], "600 K": [4.1, 4.1, 4.3, 5.8], "900 K": [6.6, 6.6, 6.7, 8.5]}, "seebeck_mass_in_electron_masses": {"300 K": [2.6, 2.6, 2.6, 2.5], "600 K": [2.5, 2.5, 2.4, 2.1], "900 K": [2.2, 2.2, 2.1, 1.9]}, "highest_power_factor_over_relaxation_time_1e10_W_per_m_K2_s": {"300 K": 6.3, "600 K": 8.4, "900 K": 7.6}, "doping_at_that_power_factor_per_cm3": {"300 K": 2e+20, "600 K": 4e+20, "900 K": 5e+20}, "seebeck_coefficient_at_that_power_factor_microvolt_per_K": {"300 K": -163, "600 K": -188, "900 K": -200}, "gap_of_these_bands_eV": 3.36}, "structure": {"cell": {"a": 5.741, "b": 15.434, "c": 6.007, "beta": 90.62}, "sites": [["Ba", "4b", 0, 0.1521, 0], ["Bi", "4b", -0.0065, 0.3138, 0.4985], ["N", "2a", 0.4594, 0, 0.0297], ["N", "2a", 0.9763, 0, 0.5332], ["O", "2a", 0.0717, 0, 0.7238], ["O", "2a", 0.2788, 0, 0.1454], ["O", "4b", 0.0472, 0.4293, 0.972], ["O", "4b", 0.2421, 0.2496, 0.7216], ["O", "4b", 0.2443, 0.2515, 0.2758], ["O", "4b", 0.4291, 0.4295, 0.4418]], "relaxed_in": "r²SCAN", "starting_structure": "a calculated one from the Alexandria database"}, "ground_state": {"method": "r²SCAN", "program": "dft", "energy_above_hull_meV_per_atom": 0, "magnetic_order": "none"}, "notes_on_the_results": {"notes": ["The bands are r²SCAN's, corrected by a fit to HSE06's own levels at 39 k-points. Near the edges the fit misses a point that is left out of it by about 3 meV, on average.", "The bands have a gap of 3.36 eV, against a gap of 2.48 eV in r²SCAN with spin–orbit coupling.", "Within 0.3 eV of their bottom, the conduction bands have minima at Γ (one valley), at the zone-boundary point k = (0, 1, 0.5) (one valley, in one spin–orbit branch, 0.14 eV higher) and at a point near k = (0.06, 0.53, 0.23) (4 valleys, in one spin–orbit branch, 0.30 eV higher). Here k is in the reciprocal axes of the conventional cell. Valleys with a barrier of under 15 meV between them count as one. Where the coupling parts the spins, a valley that is named for a point may lie beside it.", "The remaining notes are on the crystal's structure and ground state.", "Without spin–orbit coupling, a wide gap in r²SCAN of an oxide of Bi is typically within about 10% of the measured edge of absorption."]}, "run_times": {"this_property": ["r²SCAN+SOC single point with band energies, 4 runs (16 atoms, 36 k-points): from 20 s (bands at 9 k-points) to 73 s (bands at 123 k-points) on 16 vCPUs, summing to 2.7 min.", "Gaussian-process model of a hybrid's correction to the bands, 3 runs: 1 to 2 s each on 4 vCPUs (Intel Xeon), summing to 5 s.", "HSE06+SOC single point with band energies, 2 runs (16 atoms, 20 k-points, light settings): 2.8 min (bands at 12 k-points) and 3.9 min (bands at 18 k-points) on 16 vCPUs (AMD EPYC).", "BoltzTraP2, band interpolation and Boltzmann transport (16 atoms, 14 bands, 176 irreducible k-points): 5 s on 4 vCPUs (Intel Xeon).", "BoltzTraP2, band interpolation and search for valleys (16 atoms, 14 bands, 176 irreducible k-points): 2 s on 4 vCPUs (Intel Xeon).", "Together these used 2.5 vCPU-hours."]}}